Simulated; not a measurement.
{"formula": "HfV2Pd9", "space_group": "I4/mmm", "property": "electric field gradients and quadrupole couplings", "method": {"name": "r²SCAN", "program": "our DFT code", "known_error": "In our tests on 74 crystals, none a known magnet or with a U, 83 quadrupole couplings lay typically 10% from the measured ones, but small ones can be far off, and in four salts with nearly degenerate d orbitals Fe's Mössbauer splittings were mostly 1.6 to 3 times too large."}, "notes": ["The gradients are for atoms at rest. Vzz is the tensor's principal value of largest size. A coupling is the size of eQVzz/h, for the isotope's tabulated quadrupole moment Q (Stone, IAEA, INDC(NDS)-0833, 2021). A site's number counts its element's sites in the structure's order.", "Spin–orbit coupling is left out, which can move the gradients at and beside Hf. In our tests it moved some heavy elements' by next to nothing, and Bi's in Bi₂Se₃ by over half.", "The gradients are those of the magnetic state, whose order, uneven filling of the orbitals or slight distortion can give a site a gradient or an asymmetry that the structure's symmetry forbids. Where it makes a site's atoms differ, the largest is given. An NQR line leaves out the hyperfine field of that order, which would split it.", "The remaining notes are on the crystal's structure and ground state.", "r²SCAN can give a metal moments that are too large, or that the real one lacks, and can choose the wrong order."], "caution": "Some of these results are doubtful; see the notes after them.", "structure": {"cell": {"a": 3.931, "c": 23.356}, "sites": [["Hf", "2a", 0, 0, 0], ["V", "4e", 0, 0, 0.332], ["Pd", "2b", 0, 0, 0.5], ["Pd", "4d", 0, 0.5, 0.25], ["Pd", "4e", 0, 0, 0.1689], ["Pd", "8g", 0, 0.5, 0.0864]], "relaxed_in": "r²SCAN", "starting_structure": "a calculated one, made by putting other elements into a structure from the Materials Project or the Crystallography Open Database and relaxing it with the learned potential PET-OMat"}, "values": {"sites": {"Hf": {"Vzz_1e21_V_per_m2": -8.04, "asymmetry": 0.07, "isotope": "177Hf", "quadrupole_coupling_size_MHz": 655, "highest_NQR_line_MHz": 140}, "V": {"Vzz_1e21_V_per_m2": 1.85, "asymmetry": 0.21, "Vzz_axis": "along c", "isotope": "51V", "quadrupole_coupling_size_MHz": 2.33, "highest_NQR_line_MHz": 0.497}, "Pd1": {"Vzz_1e21_V_per_m2": -14.8, "asymmetry": 0.01, "isotope": "105Pd", "quadrupole_coupling_size_MHz": 237, "highest_NQR_line_MHz": 71.0}, "Pd2": {"Vzz_1e21_V_per_m2": 4.16, "asymmetry": 0.03, "isotope": "105Pd", "quadrupole_coupling_size_MHz": 66.3, "highest_NQR_line_MHz": 19.9}, "Pd3": {"Vzz_1e21_V_per_m2": -9.21, "asymmetry": 0.01, "isotope": "105Pd", "quadrupole_coupling_size_MHz": 147, "highest_NQR_line_MHz": 44.1}, "Pd4": {"Vzz_1e21_V_per_m2": 5.59, "asymmetry": 0.08, "isotope": "105Pd", "quadrupole_coupling_size_MHz": 89.3, "highest_NQR_line_MHz": 26.7}}}, "ground_state": {"method": "r²SCAN", "program": "our DFT code", "energy_above_hull_meV_per_atom": 24, "magnetic_order": "antiferromagnetic"}, "notes_on_the_results": {"notes": ["By Löwdin's projections, V's d orbitals hold 3.66 electrons, and dxy + dx²−y² − (dxz + dyz)/2 − dz² is +0.14, with z along the axis of Vzz. These counts move charge from anions to cations, so they compare only between sites with like neighbours, and to about 0.03 electron. A positive imbalance makes Vzz more positive, but uneven p orbitals, which aren't counted, often outweigh it.", "The gradient at Pd1, Pd2, Pd3 and Pd4 is what is left of large parts that cancel. In our repeats of gradients over 0.3 × 10²¹ V/m² that passed our other checks, our DFT code's and VASP's sizes differed by over a quarter at 3 of 36 sites of Pd and 12 of 55 of Pt.", "At Hf, Pd1, Pd2, Pd3 and Pd4, a coarser mesh of k-points may change the gradient by up to a quarter, or by 0.04 × 10²¹ V/m² where it is small."]}, "run_times": {"this_property": ["Our DFT code, r²SCAN single point with electric field gradients, 2 runs (24 atoms, spin-polarised): 1.9 min (315 k-points) and 8.1 min (640 k-points) on 16 vCPUs (Intel Xeon).", "Our DFT code, r²SCAN single point (24 atoms, 315 k-points, spin-polarised): 2.5 min on 16 vCPUs (Intel Xeon).", "Together these used 3.3 vCPU-hours."]}}